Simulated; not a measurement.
{"formula": "BaMnRhO6", "space_group": "P312", "property": "refractive index and optical absorption", "method": {"name": "r²SCAN by independent particles, moved to HSE06's gap, without excitons, local fields, phonons or spin–orbit coupling", "program": "dft", "known_error": "We have no test on magnets, and in our tests on 54 other crystals with direct gaps over 1.2 eV, it missed the refractive index measured below the gap by 3% on average."}, "notes": ["The onsets share the error of HSE06's gap. In our tests on 44 magnetic insulators of 3d metals, HSE06 missed the measured gap, mostly an edge of absorption, by 0.7 eV on average, and was usually too wide.", "Coordinates of k are in the reciprocal axes of the conventional cell.", "The remaining notes are on the crystal's structure and ground state.", "r²SCAN can choose the wrong magnetic order, or give one to a crystal that really has none."], "caution": "Some of these results are doubtful; see the notes after them.", "structure": {"cell": {"a": 5.087, "c": 5.715}, "sites": [["Ba", "1a", 0, 0, 0], ["Mn", "1d", "1/3", "2/3", 0.5], ["Rh", "1f", "2/3", "1/3", 0.5], ["O", "6l", 0.0072, 0.3888, 0.6843]], "relaxed_in": "r²SCAN", "starting_structure": "a calculated one from the Alexandria database"}, "values": {"refractive_index_at_long_wavelengths": 2.86, "electronic_permittivity": 8.19, "refractive_index_at_589_nm": 2.77, "refractive_index_at_589_nm_by_polarisation": {"across c": 2.76, "along c": 3.09}, "birefringence_at_long_wavelengths": 0.444, "birefringence_at_589_nm": 0.333, "abbe_number": null, "onset_of_direct_absorption_at_1_per_μm_eV": 1.24, "onset_above_band_gap_eV": 0.23, "onset_of_direct_absorption_at_10_per_μm_eV": 1.42, "direct_absorption_at_589_nm_per_μm": 43, "efficiency_of_an_ideal_solar_cell_0.5_μm_thick_by_direct_absorption_percent": 25.0}, "ground_state": {"method": "r²SCAN", "program": "dft", "energy_above_hull_meV_per_atom": 92, "magnetic_order": "ferrimagnetic"}, "notes_on_the_results": {"notes": ["Every transition is moved up by 0.83 eV, which makes the least direct gap 1.24 eV, as in HSE06. The band gap in HSE06 is 1.02 eV, and without phonons nothing is absorbed between the two.", "The transition across r²SCAN's least direct gap, at a point near k = (0.67, −0.33, 0.1), is weak: its Kane energy 2|p|²/m is 0.04 eV, as a mean over polarisations (0.00 across c and 0.11 along c). No transition at that point up to 3.0 eV higher has a mean Kane energy of 1 eV.", "The polarisations' onsets lie close together: their spread, from where one reaches 1 per μm to where all do, is 0.03 eV.", "Up to 8 eV, the mean ε₂, smoothed by 0.1 eV, has 6 peaks, of which the lowest in energy and the most prominent are 11 at 2.0 eV, 4.3 at 4.0 eV, 5.7 at 4.9 eV and 7.3 at 6.3 eV.", "Light of 589 nm lies above the direct gap, so the index there is the real part of a complex one, which we haven't tested and which can change fast with the wavelength. The mean index doesn't rise from 656 nm to 486, where it is 3.31 and 1.92, so it has no Abbe number.", "Sunlight (AM1.5G) offers 47.3 mA/cm² above the band gap of 1.02 eV, of which a film 500 nm thick on a mirror, with no reflection at its front, absorbs 37.6 by direct transitions. With only the radiative loss of a perfect absorber with that gap, a film's efficiency would be 25.0%. That is as uncertain as the absorption near the edge.", "The shift exceeds the gap that it corrects, so the strength of the absorption near the edge is uncertain. Where that absorption is strong, the index is uncertain too, even at long wavelengths. In a magnet one shift for all transitions is crude, and those within an ion's own shell, which colour many such crystals, are missing.", "HSE06 can hold up moments and open a false gap in a compound of a 4d or 5d metal that is really a metal, as many ruthenates and molybdates are.", "The remaining notes are on the crystal's structure and ground state.", "Without a U, the gap in r²SCAN of a compound with moments on an open d shell can be several times too narrow.", "The ground state leaves out spin–orbit coupling, which is strong on Rh, and can change or remove the moments, and with them the order and any gap."]}, "run_times": {"this_property": ["HSE06 single point with band energies (9 atoms, 4×4×4 k-mesh, bands at 3 k-points, spin-polarised): 34 s on 16 vCPUs (AMD EPYC).", "r²SCAN single point with independent-particle optics (9 atoms, 8×8×8 k-mesh, 82 bands, k·p interpolation between the k-points, spin-polarised): 91 s on 4 vCPUs (AMD EPYC).", "r²SCAN single point with independent-particle optics (9 atoms, 8×8×8 k-mesh, 1 k-point for the optics, 27 empty bands, spin-polarised): 84 s on 4 vCPUs (AMD EPYC).", "Together these used 21 vCPU-minutes."]}}